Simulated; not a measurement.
{"formula": "CuAlSeS", "space_group": "I2_12_12_1", "property": "point defect", "of": {"defect": "Al vacancy"}, "method": {"name": "r²SCAN supercell at one k-point, searched from several starting structures in PBEsol, corrected for its size, and set against HSE06's band edges", "program": "VASP 6.6.1, with our DFT code for the band edges and the permittivity, and pydefect 0.10.1 for the correction"}, "notes": ["Charges from +3 to −3 were calculated, in a supercell of 48 atoms whose images lie 10.2 Å apart. There, at one mean-value k-point, away from Γ, VASP relaxed 41 defect structures with PBEsol, and then, with r²SCAN, the best at each charge that the defect held. A relaxation stops, often at its first step in the second functional, once it is predicted to gain under 4 meV more in the first or 8 meV in the second, and that gain is counted. One that runs out of steps may have up to 50 meV left. The size correction (after Kumagai and Oba) uses a static permittivity of 8.3 to 8.6 by axis.", "Each charge's spin was chosen at a k-point that splits degenerate levels, and in PBEsol unless another came close there, so a higher one may be the true one.", "The remaining notes are on the crystal's structure and ground state.", "r²SCAN puts Cu's and Ag's filled d levels too high, so such a compound's gap is typically 0.6 to 1.1 eV too narrow, and can close."], "caution": "Some of these results are doubtful; see the notes after them.", "values": {"stable_charges": null, "transition_levels": null, "formation_energy_with_fermi_level_at_valence_band_top_eV": null, "formation_energy_with_fermi_level_in_mid_gap_eV": null}, "structure": {"cell": {"a": 5.447, "b": 5.436, "c": 10.765}, "sites": [["Cu", "4c", 0, 0.25, 0.1395], ["Al", "4c", 0, 0.25, 0.6297], ["Se", "4b", 0.25, 0.4978, 0], ["S", "4a", 0.2614, 0, 0.25]], "relaxed_in": "r²SCAN", "starting_structure": "a calculated one from the Materials Project"}, "ground_state": {"method": "r²SCAN", "program": "our DFT code", "energy_above_hull_meV_per_atom": 9, "magnetic_order": "none"}, "notes_on_the_results": {"notes": ["The band edges are HSE06's, by our DFT code, 2.6 eV apart. Aligned by the mean electrostatic potential, HSE06's valence-band top lies 0.76 eV below r²SCAN's, and its conduction-band bottom 0.04 eV above r²SCAN's, whose gap is 1.83 eV with the supercell's settings. Unless it is said below, a deep level stays put while those edges move, so its depth changes by that edge's shift.", "The defect's levels aren't settled, since at a charge of +1 the whole cell rearranged. Started from the same rearrangement, the perfect supercell gains nothing that matters in PBEsol, so the rearrangement is the defect's own, and reaches too far for this cell.", "The study goes on without counting those runs of the defect, so none of the numbers below is settled. As the Fermi level rises through the gap, the defect's charge goes from 0 to −1, then −3. (0/−1) lies 0.23 eV above the valence-band top and 2.40 eV below the conduction-band bottom. (−1/−3) lies 1.34 eV above the valence-band top and 1.28 eV below the conduction-band bottom. It takes more than one electron at once (negative U), and there the charge −2 lies 0.15 eV higher. At a charge of 0 and −1 the hole has a wide orbital made of the band's own states, so that hole's energy is counted from the valence-band top, and moves with it from r²SCAN to HSE06. But one of the defect's orbitals is on the border between those that move with their band edge and those that don't, which leaves its donor level (between 2.24 and 2.62 eV below the conduction-band bottom), its deepest level (between 0.73 and 1.28 eV from the nearer band edge), its formation energy and its level (−1/−3) unsettled.", "At a charge of −3, its 2 nearest S (at first 2.28 Å away) move by under 0.05 Å on average, and its 2 nearest Se (at first 2.38 Å away) move about 0.1 Å inwards. At a charge of −1, with two unpaired electrons, its 2 nearest S (at first 2.28 Å away) move about 0.05 Å outwards, and its 2 nearest Se (at first 2.38 Å away) move about 0.15 Å inwards. At a charge of 0, with one unpaired electron, its 2 nearest S (at first 2.28 Å away) move about 0.05 Å outwards, and its 2 nearest Se (at first 2.38 Å away) move about 0.2 Å inwards.", "Formation energy, not settled: 1.78 eV with the Fermi level in mid-gap (2.87 eV at the valence-band top and −2.09 eV at the conduction-band bottom), under the conditions of growth that favour the defect most, with a chemical potential, counted from the element at 0 K, of −2.59 eV for Al, in equilibrium with elemental Se, solid CuAlSe₂ from the Materials Project and solid Cu₂AlSe₃ from OQMD. Under the conditions that favour it least, it costs 1.55 eV more. Where the energy is below zero, the defect would form until it had moved the Fermi level. These energies put the crystal 9 meV per atom above its competing phases of other formulas, which is within the functional's error, so it is taken as level with them, which narrows the chemical potentials' range or fixes them.", "At a charge of −2 the defect can capture an electron from the conduction-band bottom, which frees 1.42 eV. Its luminescence isn't settled, since its level (−2/−3) turns on whether one of its orbitals moves with a band edge, which is in doubt, so these numbers are only for information. The atoms then move, by 1.1 amu^½ Å in mass-weighted distance, and give 0.09 eV to phonons, so the emission peaks at 1.33 eV. Of that relaxation, 0.06 eV is the correction for the cell's size, mostly for the ions' polarisation beyond it. The motion and its forces are only those within the cell. They relax too little within the cell for the phonons' energy to be told from noise, but by a classical estimate the band is 0.16 eV wide at half its height at 300 K. As it came, that energy is 35 meV, for a Huang–Rhys factor of 2.6, which is only for information. The two states' parabolas cross 4.8 eV up, which is the classical barrier to capture without light. Any error in HSE06's gap passes into these energies. This capture is at the level (−2/−3), 1.20 eV above the valence-band top and 1.42 eV below the conduction-band bottom. That isn't among the levels above, since the state at a charge of −2 misses being stable by 0.15 eV where it comes nearest. In that state, with one unpaired electron and 59% of the atoms' spin on two Se and five Cu, its 2 nearest S (at first 2.28 Å away) move by under 0.05 Å on average, and its 2 nearest Se (at first 2.38 Å away) move about 0.15 Å inwards.", "At a charge of +1 at least one starting structure didn't settle, or rearranged the whole cell, and is left out. At a charge of −1 or above, the vacancy's holes can bond the anions around it in many ways. So further starting structures brought those anions together, or moved one towards the empty site. The most promising new structures, if any, were also relaxed in r²SCAN, and count where it finds them clearly lower. A still lower one isn't ruled out.", "These further numbers aren't settled. Another state at a charge of +1 isn't counted, since the whole cell rearranged. If it is counted, then by r²SCAN's own states, at +2, +1, 0, −1, −2 and −3, the uncounted state at a charge of +1 misses being stable by 0.52 eV."], "on_the_method": {"known_error": "This sort of defect wasn't checked systematically, but donors' levels deeper than 0.1 eV were 0.4 eV from measured ones on average, and anion vacancies' 0.6 eV; formation energies were 0.5 eV off for Schottky and Frenkel pairs, nearly all in halides, and a like calculation of neutral oxygen vacancies was 0.8 eV off."}}, "run_times": {"this_property": ["Our DFT code, r²SCAN single point (8 atoms, 72 k-points): 6 s on 4 vCPUs (AMD EPYC 9R45).", "Our DFT code, HSE06 single point with band energies (8 atoms, 75 k-points, bands at 3 k-points): 55 s on 16 vCPUs (AMD EPYC).", "Our DFT code, r²SCAN single point with band energies (8 atoms, 128 k-points, bands at 4 k-points): 11 s on 4 vCPUs (AMD EPYC).", "Our DFT code, r²SCAN DFPT Γ-point phonons, permittivity and Born charges with their ground state (8 atoms, 96 k-points, further k-points of its own for the field's response): 32 s on 16 vCPUs (AMD EPYC).", "pydefect, finite-size charge corrections, 48 runs: 1 to 3 s each on 4 vCPUs (AMD EPYC), summing to 1.7 min.", "Its runs, timed or not, include those on the perfect crystal, and any on an element, but not those behind its hull of competing phases."]}}